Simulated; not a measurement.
{"material": "amorphous Ge₂₃Sb₁₁Se₆₆", "nominal_atomic_percent": {"Ge": 23.0, "Sb": 11.0, "Se": 66.0}, "how_its_cells_were_made": "A learned potential (a NEP) cooled 6 melts of about 100 atoms (starting temperature 1200 K) at 0.7 K/ps, under 0.3 GPa, and another, PET-MAD, annealed them. VASP, in r²SCAN+rVV10 without spin, then relaxed each glass's atoms and volume at 0 K. The melts were cooled under a load, which was chosen to bring six trial glasses near their measured densities. So fast a quench leaves more disorder than a real glass has, and the composition may really crystallise or unmix.", "cells": 6, "density": {"method": "The volume that VASP's r²SCAN+rVV10 gave after the learned potential's quench.", "known_error": "It was about 4% under the measured density in 32 chalcogenide glasses and films.", "g_per_cm3": 4.4}, "thermal_conductivity": {"method": "Calculated by the harmonic theory of Allen and Feldman, in r²SCAN+rVV10 without spin, by our plane-wave PAW DFT code. That relaxed each cell's atoms again at its volume, to 0.003 eV/Å, and found its force constants by perturbation theory, at 300 eV and Γ. They were interpolated to 4×4×4 wavevectors, with the long-ranged forces of the Born charges. Those forces are left out in cell 1, where the filled and empty levels at that k-point, which may be a defect's, lie within 0.5 eV, and the levels there are smeared by 0.05 eV. A mode's diffusivity sums its couplings to the others by the heat flux, and we gave that sum's delta function a Gaussian's standard deviation of 0.37 to 0.4 meV, which is four spacings of the lower half of the modes. The modes have Bose–Einstein statistics, and the structure is frozen at every temperature. Anharmonicity, the long free paths of sound waves, any electrons' heat and a film's interfaces are left out.", "known_error": "It usually reads low, and it failed its check on changes. For about 35 chalcogenide glasses and films at room temperature, it gave a median of about 0.75 of the measured value, and 0.6 to 1.15 for eight in ten. Most bulk selenides read about 0.7, as did Ge₂Sb₂Te₅, the best-measured film, while one laboratory's films and two Te-rich glasses mostly read high. It followed the changes among bulk Ge–Ga–Se glasses, but among like tellurides it did worse than assuming none. Other temperatures are unchecked, and many such glasses soften or crystallise below 600 K.", "numerical_tests": "In tests on about ten chalcogenide cells, another k-point moved the value at 300 K by up to 4%, and the recommended 500 eV by about 1% at most. Leaving out the Born charges' forces lowered it by 2 to 6%. VASP's force constants, with our own sum, gave 7% more in one cell. Twice the atoms moved GeSe₂'s by −1 ± 3%.", "cautions": ["Some of these results are doubtful; see the notes after them."], "at_300_k_w_per_m_k": 0.143, "its_standard_error_over_the_cells": 0.002, "by_cell_at_300_k_w_per_m_k": {"1": 0.142, "2": 0.142, "3": 0.148, "4": 0.15, "5": 0.138, "6": 0.141}, "thermal_diffusivity_at_300_k_mm2_per_s": 0.113, "by_temperature_w_per_m_k": {"100 K": 0.128, "150 K": 0.136, "200 K": 0.14, "250 K": 0.142, "300 K": 0.143, "400 K": 0.145, "500 K": 0.145, "600 K": 0.146}, "notes_on_the_results": {"cautions": ["In cells 1 and 4, some interpolated modes away from Γ are imaginary, and are left out."]}}, "minimum_thermal_conductivity": {"method": "Cahill and Pohl's formula, for comparison, with the speeds of sound from Voigt's averages of VASP's r²SCAN+rVV10 elastic constants. For those a learned potential proposed how the ions follow a strain.", "known_error": "It reads high. For about 35 chalcogenides, the value at 300 K was a median 1.3 times the measured one, and 1.1 to 2.1 for eight in ten. Such cells' Young's moduli average about 14% under the measured ones, so the speeds are probably a little low.", "longitudinal_and_transverse_speeds_km_per_s": [2.18, 1.18], "at_300_k_w_per_m_k": 0.25, "at_high_temperature_w_per_m_k": 0.26}, "thermodynamics": {"method": "Our harmonic sums over the same r²SCAN+rVV10 modes of our DFT code, at constant volume.", "known_error": "They weren't checked against measurements. They leave out anharmonicity, expansion, the glass transition and the configurational entropy.", "heat_capacity_j_per_g_k": {"100 K": 0.209, "150 K": 0.25, "200 K": 0.27, "250 K": 0.281, "300 K": 0.287, "400 K": 0.294, "500 K": 0.297, "600 K": 0.299}, "vibrational_entropy_at_300_k_j_per_k_and_mole_of_atoms": 41.2, "zero_point_energy_mev_per_atom": 27.0}, "vibrations": {"method": "Our sums over the same harmonic r²SCAN+rVV10 modes and Allen–Feldman diffusivities of our DFT code, with the cells pooled. A participation ratio is 1 where all atoms share a mode's energy equally.", "known_error": "They weren't checked against measurements. In four cells of various glasses, VASP's wavenumbers agreed within about 5 cm⁻¹ (root mean square). So small a cell describes the lowest band poorly, and overstates a localised mode's participation ratio.", "columns": ["per cent of the modes", "their mean diffusivity in mm²/s", "per cent of the conductivity at 300 K", "their mean participation ratio at Γ", "per cent of the infrared intensity at Γ, by the Born charges of cells 2, 3, 4, 5 and 6"], "by_wavenumber_per_cm": {"0 to 20": [2.9, 0.449, 12.3, 0.39, 0.2], "20 to 40": [8.6, 0.281, 22.3, 0.45, 1.0], "40 to 60": [10.0, 0.207, 19.2, 0.46, 1.7], "60 to 80": [11.3, 0.157, 16.4, 0.45, 2.8], "80 to 100": [10.8, 0.111, 10.9, 0.43, 4.0], "100 to 120": [7.5, 0.077, 5.3, 0.37, 2.9], "120 to 140": [4.7, 0.055, 2.3, 0.26, 2.1], "140 to 160": [2.4, 0.023, 0.5, 0.15, 2.3], "160 to 180": [2.1, 0.017, 0.3, 0.07, 6.8], "180 to 200": [7.3, 0.039, 2.5, 0.18, 14.1], "200 to 220": [7.5, 0.029, 1.8, 0.17, 7.6], "220 to 240": [3.9, 0.013, 0.4, 0.09, 5.9], "240 to 260": [4.1, 0.036, 1.2, 0.14, 15.9], "260 to 280": [5.0, 0.043, 1.7, 0.16, 13.2], "280 to 300": [6.7, 0.033, 1.8, 0.15, 10.5], "300 to 320": [4.4, 0.027, 0.9, 0.12, 7.4], "320 to 340": [1.0, 0.01, 0.1, 0.06, 1.6]}}, "dielectric_response": {"method": "Perturbation theory in r²SCAN+rVV10 by our DFT code, on one shifted k-point, with the ions' part from the harmonic modes at Γ. One soft mode can dominate that part in a cell, so these are medians over cells 2, 3, 4, 5 and 6.", "known_error": "These weren't checked against measurements, and defect levels in a quenched cell's gap can inflate them. In 99 chalcogenide cells the electronic constant was a median 6% above that of a method in VASP, and the static one 9%. In cells 3 and 5, the program warned that the k-points may be too few for this response.", "electronic_dielectric_constant": 6.99, "static_dielectric_constant": 11.6, "mean_born_charges_e": {"Ge": 2.43, "Sb": 2.52, "Se": -1.29}}, "run_times": ["r²SCAN+rVV10 relaxation, perturbation theory and Allen–Feldman sums in our DFT code (98 atoms): 899 s on 16 vCPUs (AMD EPYC).", "r²SCAN+rVV10 relaxation, perturbation theory with a field and Allen–Feldman sums in our DFT code, 5 runs (98 to 102 atoms): 965 to 2,763 s each on 16 vCPUs (AMD EPYC, Intel Xeon)."]}